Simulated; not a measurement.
{"formula": "BaFe3(CO3)4", "space_group": "R3", "property": "band gap and magnetic moments under pressure", "method": {"name": "r²SCAN+U (U = 2.5 eV on Fe), from cells of slightly less and more volume with the shape and atoms relaxed, at 0 K", "program": "dft", "known_error": "In our tests of r²SCAN on nine mostly stiff crystals without moments, the gap's dE/d ln V was on average 1.0 eV from the measured one and its dE/dP 7 meV per GPa, though a soft crystal's error per GPa can be many times that, and those tests say nothing of a magnet's slopes."}, "notes": ["The remaining notes are on the crystal's structure and ground state.", "In our tests on oxides, the gap in r²SCAN with a U missed measured ones by 0.5 eV on average, and was about as often too wide as too narrow.", "r²SCAN+U can choose the wrong magnetic order, or give one to a crystal that really has none.", "With a U, an order of the d orbitals can distort a crystal far more than it really does."], "caution": "Some of these results are doubtful; see the notes after them.", "structure": {"cell": {"a": 9.743, "c": 8.266}, "sites": [["Ba", "3a", 0, 0, 0], ["Fe", "9b", 0.0087, 0.55, 0.0281], ["C", "3a", 0, 0, 0.5325], ["C", "9b", 0.1227, 0.3401, 0.8643], ["O", "9b", 0.0033, 0.1936, 0.2234], ["O", "9b", 0.0121, 0.5918, 0.5425], ["O", "9b", 0.1135, 0.4362, 0.4961], ["O", "9b", 0.1335, 0.1318, 0.5331]], "relaxed_in": "r²SCAN+U (U = 2.5 eV on Fe)", "starting_structure": "a calculated one from the Alexandria database"}, "values": {"gap_slope_with_pressure_meV_per_GPa": null, "gap_slope_with_log_volume_eV": null, "least_direct_gap_slope_with_log_volume_eV": null, "log_moment_slope_with_log_volume": null, "hydrostatic_bulk_modulus_GPa": null}, "ground_state": {"method": "r²SCAN+U", "program": "dft", "energy_above_hull_meV_per_atom": 46, "band_gap_eV": 3.14, "magnetic_order": "antiferromagnetic"}, "notes_on_the_results": {"notes": ["Under pressure the cell has a strain that costs next to nothing, so no slope is given.", "Its elastic constants didn't settle whether the structure is mechanically stable, and these results are for it with its symmetry kept.", "The remaining notes are on the crystal's structure and ground state.", "The crystal's relaxation began in space group R32 with 20 atoms in the primitive cell, and didn't keep that symmetry."]}, "run_times": {"this_property": ["r²SCAN+U relaxation in a fixed cell, 7 runs (40 atoms, 80 k-points, spin-polarised): from 3.9 min (4 steps) to 10 min (9 steps) on 16 vCPUs (AMD EPYC), summing to 56 min."]}}